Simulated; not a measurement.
{"formula": "Ag6HgF12", "space_group": "R-3", "property": "plasma frequency and Fermi velocity", "method": {"name": "r²SCAN", "program": "The DFT code and BoltzTraP2 26.3.1", "known_error": "In our tests on 28 metals, its plasma frequencies missed the measured ones by 13% in the median and were mostly too high, most of all in the magnets Fe and FeSn, at 1.7 and 2.6 times the measured."}, "notes": ["BoltzTraP2 interpolated the bands from 386 irreducible k-points. The sums over the Fermi surface are at 300 K, without spin–orbit coupling. The plasma frequency is Drude's, unscreened. All electrons are taken to have one mean free path λ, which isn't calculated. Correlations that make electrons heavier are left out.", "These are the figures of the magnetic order that is given, and can change much with that order.", "The remaining notes are on the crystal's structure and ground state.", "Without a U, r²SCAN can turn an insulating oxide or halide with moments into a metal.", "r²SCAN can give a metal moments that are too large, or that the real one lacks, and can choose the wrong order."], "values": {"plasma_frequency_eV": 0.77, "rms_fermi_velocity_1e5_m_per_s": 0.93, "resistivity_times_mean_free_path_1e-16_ohm_m2": 86.6, "lowest_plasma_frequency_eV": 0.7, "highest_plasma_frequency_eV": 0.89, "resistivity_times_mean_free_path_along_best_axis_1e-16_ohm_m2": 66.6, "resistivity_times_mean_free_path_along_worst_axis_1e-16_ohm_m2": 102, "spin_polarisation_of_current_percent": -100}, "structure": {"cell": {"a": 10.409, "c": 9.156}, "sites": [["Ag", "18f", 0.0465, 0.2543, 0.6485], ["Hg", "3a", 0, 0, 0], ["F", "18f", 0.016, 0.2316, 0.4046], ["F", "18f", 0.0417, 0.2045, 0.8753]], "relaxed_in": "r²SCAN", "starting_structure": "a calculated one from the Alexandria database"}, "ground_state": {"method": "r²SCAN", "program": "dft", "energy_above_hull_meV_per_atom": 39, "magnetic_order": "ferromagnetic"}, "notes_on_the_results": {"notes": ["The plasma frequency is 0.70 eV in the ab plane and 0.89 along c, with a root mean square of 0.77.", "The resistivity times λ is 102 × 10⁻¹⁶ Ω m² in the ab plane and 66.6 along c, with a harmonic mean of 86.6.", "The mean plasma frequency is 0.00 eV for the majority spin and 0.77 eV for the minority spin, which add in squares. In these sums the two spins have 0.00 and 0.39 states per eV and atom. With one relaxation time, the current's spin polarisation is 100%, in favour of the minority spin."]}, "run_times": {"this_property": ["r²SCAN single point with band energies, 6 runs (19 atoms, 432 k-points, spin-polarised): from 57 s (bands at 193 k-points) to 2.3 min (bands at 320 k-points) on 16 vCPUs (Intel Xeon), summing to 9.2 min.", "BoltzTraP2, band interpolation and Boltzmann transport, 3 runs (19 atoms, 8 bands): from 3 s (50 irreducible k-points) to 4 s (386 irreducible k-points) on 4 vCPUs (Intel Xeon), summing to 11 s.", "Together these used 2.5 vCPU-hours."]}}